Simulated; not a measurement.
{"property": "binding of a point defect to a dislocation", "host": "Si", "host_structure": "diamond-cubic", "dislocation": "90° Shockley partial", "burgers_vector": "1/6⟨112⟩, 2.22 Å long", "line": "⟨110⟩", "glide_plane": "{111}", "form": "glide set, with the single-period reconstruction, which in r²SCAN lies 0.06 eV/Å above the lowest form found", "defect": "Se in place of Si", "series": ["Substitutes for Si, and its vacancy, at the 90° Shockley partial (single period) in Si, by defect", "Se in place of Si at the dislocations of Si, by dislocation", "Substitutional Se at the 90° Shockley partial (single period) in diamond-cubic elements, by host"], "definition": "The defect's energy in the perfect crystal less that at its best place found at the core, each over the same cell without it, so that a positive value means attraction. The defect is defined by the atoms added and removed, and may take any shape. The main value has the Fermi level at the middle of each method's own gap, and on each side the charge that HSE06 makes stable there, among those found. The cores' own bands keep their filling.", "cell": "A periodic cell of 576 atoms, 15.4 Å long along the line, has two straight dislocations of opposite sign, joined by a ribbon of intrinsic stacking fault. Each lies 19 Å from the nearest other, and the cell was strained to cancel its mean stress, except along the line. One dislocation takes the defect.", "method": "Plane-wave PAW DFT in our DFT code, at 0 K, with no vibrations or spin–orbit coupling. Every run has a cutoff of 330 eV (the middle of its fade, and below the program's default for many elements) and Gaussian smearing of 0.01 eV. r²SCAN relaxed the structures, at its own lattice. The values in HSE06 and a dielectric-dependent r²SCAN hybrid (8.5% exact exchange, which is 1/ε∞ in r²SCAN) are single points on those. Each supercell's energy follows our DFT code's search for lower electronic states, magnetic ones included. The reference is a perfect supercell of 576 atoms with the same length along the line. Forces are under 0.02 eV/Å, at the k-point (¼, ¼, ¼). Charged cells have Kumagai and Oba's correction, with r²SCAN's static permittivity (a mean of 11.7), and the two cells are aligned by the potential at the atoms farthest from the cores. A charge counts only where our own test finds its carriers bound to the defect, and not spread through the cell or along a core. A carrier that only a hybrid's own relaxation would trap is missed.", "search": "At the core the learned potential PET-MAD made 64 relaxations, from unlike sites and from random leaps. At each charge of the main search another learned potential relaxed 44 starts. DFT relaxed 23 structures: the lowest of those and some sites picked for their strain or bonding, and at other charges its own lowest and some with a bond opened. The perfect crystal was searched likewise, with 6 in DFT.", "known_errors": "This kind of calculation missed its small check against measurements. In Si, r²SCAN binds neutral O 44% and neutral B 90% more strongly than measured, and neutral Au 53% more weakly, though measurements average over sites. A weaker check of sites, mostly against images of nitride alloys, passed with 9 of 10: in eight cases in GaN, AlN and diamond (four from one experiment) r²SCAN puts the solute on the observed side of the core, as its size alone would, and in GaN it picks the dislocation that gathers more Al, but not the one that gathers more Mg. Binding energies in other hosts, and the charge levels, are unchecked. In 15 repeats, a cell with 1.8 times the atoms changed r²SCAN's binding by 0.025 eV (3%) on average, and by up to 0.08 eV (20%) for a charged dopant in GaAs. In 5, a longer line changed it by 0.016 eV (1%) on average. In 29 random cases, two searches from different seeds, one twice as wide and neither with exchanges of atoms, gave main values within 0.05 eV in 25. For a vacancy and an interstitial in SiC they differed by 0.6 and 0.7 eV (19 and 66%). In 6 cases the energy at some charge differed by over 0.1 eV, so the other charges and the levels are less sure. On 67 bindings in 14 semiconductors, r²SCAN in VASP differed by 0.024 eV (2%) on average, and at most by 0.18 eV (43%), for Cu in InP. That leaves out five in which VASP ended in another spin state, and those in which it gave no value. In 58 tests of r²SCAN, PBEsol and RPBE on small cells, these settings gave forces within 0.5% of those at 600 eV with the default cores.", "doubts": ["Some of these results are doubtful; see the notes after them."], "charge": {"at_the_core": 0, "in_the_perfect_crystal": 1}, "binding_energy_eV": {"r²SCAN": 1.26, "HSE06": 1.24, "dielectric-dependent r²SCAN hybrid": 1.28}, "agreement": "All find attraction. They span 0.04 eV, or 3% of their mean size.", "by_charge": {"+2": {"r²SCAN at the core": "4 Si at 2.42–2.89 Å, 0.0 μB, but not stable while the clean core is neutral, so the core itself may hold these carriers", "r²SCAN in the perfect crystal": "4 Si at 2.52 Å, 0.0 μB"}, "+1": {"r²SCAN at the core": "3 Si at 2.41–2.43 Å, 1.0 μB", "r²SCAN in the perfect crystal": "4 Si at 2.54 Å, 1.0 μB", "binding_eV": {"r²SCAN": 1.07, "HSE06": 1.1}}, "0": {"r²SCAN at the core": "4 Si at 2.42–2.94 Å, 0.0 μB", "r²SCAN in the perfect crystal": "4 Si at 2.55–2.56 Å, 0.0 μB", "binding_eV": {"r²SCAN": 1.46, "HSE06": 1.59}}, "−1": {"r²SCAN at the core": "4 Si at 2.36–2.83 Å, 1.0 μB, but not stable while the clean core is neutral, so the core itself may hold these carriers", "r²SCAN in the perfect crystal": "not calculated"}, "−2": {"r²SCAN at the core": "4 Si at 2.36–2.83 Å, 0.0 μB, but not stable while the clean core is neutral, so the core itself may hold these carriers", "r²SCAN in the perfect crystal": "leaves electrons in a band"}}, "charge_levels": {"about": "Transitions between the charges that count, in eV above the perfect crystal's valence edge, so with no shallow, hydrogen-like ones. HSE06 has only the charges that r²SCAN makes stable in or near its gap, at the core or in the crystal. The core's are given only within the window in which the clean core stays neutral, as judged by the clean array's bands and by opening a bond to trap two carriers.", "r²SCAN": {"crystal's_gap": 0.77, "in_the_perfect_crystal": {"+2/+1": 0.23, "+1/0": 0.58}, "window": [0.08, 0.59], "at_the_core": {"+1/0": 0.19}, "binding_eV_with_the_Fermi_level_at_the_window's_ends": [0.92, 1.46]}, "HSE06": {"crystal's_gap": 1.15, "in_the_perfect_crystal": {"+2/+1": 0.56, "+1/0": 0.92}, "window": [0.1, 0.98], "at_the_core": {"+1/0": 0.43}, "binding_eV_with_the_Fermi_level_at_the_window's_ends": [0.65, 1.59]}}, "by_place": {"about": "r²SCAN's binding at each unlike place that it relaxed, with the charge 0 there and in the perfect crystal.", "columns": ["x from the core's middle (Å)", "y", "the clean site's volume (% over the crystal's)", "nearest atoms", "binding (eV)"], "rows": [[1.4, -0.5, -1.2, "4 Si at 2.42–2.94 Å", 1.46], [-1.2, -0.5, 0.0, "4 Si at 2.41–2.98 Å", 1.46], [-2.3, 0.4, 1.1, "4 Si at 2.39–2.80 Å", 0.86], [4.6, -0.4, 0.0, "3 Si at 2.42–2.44 Å", 0.86], [4.4, -0.5, 0.0, "4 Si at 2.40–2.75 Å", 0.82], [0.7, 3.5, 6.3, "4 Si at 2.47–2.82 Å", 0.35], [-0.4, -3.7, -6.1, "4 Si at 2.42–2.62 Å", 0.28], [-8.3, 9.9, 0.0, "4 Si at 2.53–2.57 Å", 0.06, "between the dislocations"]]}, "structures_in_r²SCAN": {"about": "Of the main states. Atoms are given in Å from the guest, with z along the line, and at the core y normal to {111}. The crystal's nearest neighbours are 2.36 Å apart. A Löwdin charge depends on its basis, and suits only a comparison of the two places.", "clean_core": {"period_ang": 3.85, "in_7.70_ang_of_line": {"rings_of_3_4_5_or_7_atoms": {"5": 2, "7": 6}, "atoms_without_their_four_usual_neighbours": {}}, "shortest_and_longest_bonds_ang": {"Si–Si": [2.31, 2.45]}, "least_and_greatest_bond_angle_deg": [97, 134]}, "at_the_core": {"ang_from_the_core's_middle": 1.5, "side": "the extra half-plane's (compressed)", "clean_site's_Voronoi_volume_percent_over_the_crystal's": -1.2, "clean_site's_neighbours": {"Si": 4}, "electron's_potential_energy_at_the_clean_site_over_the_far_atoms'_eV": -0.08, "nearest_atoms": "4 Si at 2.42–2.94 Å", "ang_off_its_site": 0.37, "host_atoms_that_moved_over_0.3_bonds": 0, "Lowdin_charge_e": 0.03, "moment_added_to_the_cell_muB": 0.0, "atoms": ["Se 0.00 0.00 0.00", "Si 0.32 -2.39 -0.13", "Si 0.84 0.88 2.09", "Si 1.13 0.92 -1.94", "Si -2.47 0.04 1.60", "Si -2.39 -0.01 -2.51", "Si -3.36 0.85 -0.43", "Si -0.14 -0.04 -3.59", "Si -1.87 -3.10 -0.27", "Si 3.14 0.15 1.90", "Si 0.44 3.22 1.78", "Si 1.38 -3.05 1.83", "Si 0.51 3.23 -2.06", "Si 3.33 0.15 -1.97", "Si 1.41 -3.08 -2.08", "Si -2.86 -2.26 1.66", "Si -0.76 3.93 -0.17", "Si -0.28 -0.03 4.01"]}, "in_the_perfect_crystal": {"nearest_atoms": "4 Si at 2.54 Å", "ang_off_its_site": 0.0, "host_atoms_that_moved_over_0.3_bonds": 0, "Lowdin_charge_e": 0.04, "moment_added_to_the_cell_muB": 1.0, "guest's_Hirshfeld_moment_muB": 0.05, "charge_correction_eV": 0.07, "atoms": ["Se 0.00 0.00 0.00", "Si 0.00 2.54 0.00", "Si 1.20 -0.85 -2.07", "Si -2.39 -0.85 0.00", "Si 1.20 -0.85 2.07", "Si -0.02 0.01 -3.87", "Si -0.02 0.01 3.88", "Si -1.13 3.15 -1.95", "Si -2.22 -3.18 0.00", "Si -1.13 3.15 1.95", "Si 1.11 -3.18 -1.92", "Si -3.35 0.01 -1.95", "Si 2.26 3.15 0.00", "Si 1.11 -3.18 1.92", "Si -3.35 0.01 1.95", "Si 3.37 0.01 -1.92", "Si 3.37 0.01 1.92"]}}, "notes_on_the_results": {"doubts": ["With the guest replaced by Si again, the dislocation relaxed up to 0.42 eV below the clean cell in r²SCAN. In every method such a fall is taken off the binding of each state whose core has changed in that way, which the main one's hasn't. A state that is only about halfway there is unsure by the whole fall, and a level includes any difference between its two charges' falls."]}, "run_times": ["r²SCAN relaxation of the host alone in the dipole's cell, with a search for lower electronic states, in our DFT code (576 atoms): 340 s on 32 vCPUs (AMD EPYC).", "a search of a defect's sites and shapes, with the learned potential PET-MAD, 2 runs (576 atoms): 184 to 188 s each on 16 vCPUs (AMD EPYC, Intel Xeon).", "r²SCAN relaxation of the defect in the dipole's cell, with a search for lower electronic states, in our DFT code, 23 runs (576 atoms): 31 to 116 s each on one H100.", "relaxations with a learned potential, and not DFT, 9 runs (576 atoms): 3 to 12 s each on one shared H100.", "r²SCAN relaxation of the host after the guest has left, in the dipole's cell, with a search for lower electronic states, in our DFT code, 3 runs (576 atoms): 25 to 28 s each on one H100.", "HSE06 single point of the defect in the dipole's cell, with a search for lower electronic states, in our DFT code, 4 runs (576 atoms): 53 to 222 s each on one H100.", "HSE06 single point of the host alone in the dipole's cell, with a search for lower electronic states, in our DFT code (576 atoms): 47 s on one H200.", "r²SCAN relaxation of carriers that the clean core traps, in the dipole's cell, with a search for lower electronic states, in our DFT code, 2 runs (576 atoms): 328 to 1,663 s each on 32 vCPUs (AMD EPYC).", "dielectric-dependent r²SCAN hybrid single point of the defect in the dipole's cell, with a search for lower electronic states, in our DFT code (576 atoms): 67 s on one H100.", "dielectric-dependent r²SCAN hybrid single point of the host alone in the dipole's cell, with a search for lower electronic states, in our DFT code (576 atoms): 59 s on one H200.", "r²SCAN relaxation of the host alone in the perfect supercell, with a search for lower electronic states, in our DFT code (576 atoms): 321 s on 32 vCPUs (AMD EPYC).", "r²SCAN relaxation of the defect in the perfect supercell, with a search for lower electronic states, in our DFT code, 6 runs (576 atoms): 30 to 69 s each on one H100.", "HSE06 single point of the defect in the perfect supercell, with a search for lower electronic states, in our DFT code, 3 runs (576 atoms): 51 to 53 s each on one H100.", "HSE06 single point of the host alone in the perfect supercell, with a search for lower electronic states, in our DFT code (576 atoms): 47 s on one H100.", "dielectric-dependent r²SCAN hybrid single point of the defect in the perfect supercell, with a search for lower electronic states, in our DFT code (576 atoms): 69 s on one H100.", "dielectric-dependent r²SCAN hybrid single point of the host alone in the perfect supercell, with a search for lower electronic states, in our DFT code (576 atoms): 56 s on one H200.", "HSE06 single point of the host after the guest has left, in the dipole's cell, with a search for lower electronic states, in our DFT code (576 atoms): 46 s on one H100."]}